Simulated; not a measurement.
{"formula": "Ca2FeZnN", "space_group": "P4/mmm", "property": "magnetocrystalline anisotropy and orbital moments", "method": {"name": "r²SCAN with spin–orbit coupling, in the projected form, by second variation, summed by tetrahedra", "program": "dft", "known_error": "On 20 ferromagnetic metals in our tests, given their measured structures and orders, it had the measured easy direction for 16 and the anisotropy constant within a factor of two for 10, but another order can reverse its sign. r²SCAN has no unique form for spins that can tilt. On 60 random magnets with small cells, in the DFT code but with smearing, older PAW data and coarser k-meshes, the spin–orbit part in its multicollinear form, which we trust less, differed from the projected form's by a median of 21%, and had the other sign for 6. In the projected form, second variation came within 10% of self-consistent runs for 56 of the 58 of those that had both."}, "notes": ["The anisotropy is for 0 K, and includes the dipolar energy. We haven't tested the orbital moments against measurements.", "The remaining notes are on the crystal's structure and ground state.", "r²SCAN can give a metal moments that are too large, or that the real one lacks, and can choose the wrong order.", "r²SCAN puts the magnetic metals Cr, Fe and Co too low in energy beside many of their compounds, so this crystal's energy above the hull may be too high."], "values": {"anisotropy_constant_MJ_per_m3": 0.52, "anisotropy_energy_meV_per_magnetic_atom": 0.3, "easy_axis": "c", "direction_is_clear_of_the_k_point_error": true, "orbital_moments_μB": {"spins along c": {"Fe": 0.069}, "spins along a": {"Fe": 0.027}}}, "structure": {"cell": {"a": 5.017, "c": 3.674}, "sites": [["Ca", "2e", 0, 0.5, 0.5], ["Fe", "1a", 0, 0, 0], ["Zn", "1c", 0.5, 0.5, 0], ["N", "1b", 0, 0, 0.5]], "relaxed_in": "r²SCAN", "starting_structure": "a calculated one from the Alexandria database"}, "ground_state": {"method": "r²SCAN", "program": "dft", "energy_above_hull_meV_per_atom": 99, "magnetic_order": "antiferromagnetic"}, "notes_on_the_results": {"notes": ["In the calculated order, spins are opposed in all of the Fe–Fe pairs at 3.67 Å and in all at 5.02 Å. The real crystal's pattern can be another.", "Spin–orbit coupling is added to the collinear state by second variation. In r²SCAN the spin moments within atomic spheres are Fe ±2.28 μB.", "The easy axis is c. Spins at right angles to it, along a, cost 0.299 meV per magnetic atom more, so K = 0.52 MJ/m³, to within about 0.02 from the k-points and how they are summed.", "In meV per magnetic atom, the energy along a less that along c is made of +0.302 from spin–orbit coupling in second variation with smearing, +0.003 from removing the smearing and −0.006 from the dipolar fields between the atoms (without a sample's shape). Half the change in each element's spin–orbit energy is Ca −0.010, Fe +0.260, Zn +0.055, N −0.010. That splits what two elements cause together equally between them, and would add up to the first part if second order were exact.", "Orbital moments are means over a site's atoms, projected on orthogonalised (Löwdin) atomic orbitals, in second variation, and positive where parallel to the atom's spin.", "The dipolar part is summed over the spin density of the run without spin–orbit coupling. It leaves out each atom's field on itself, taking an atom to be all the points that lie nearest to it. With touching spheres as the atoms, it would be −0.016 meV per magnetic atom, in place of −0.006.", "In its projected form, r²SCAN sees the spin density only along the direction that is being tested, so a tilt of the spins away from that direction has no exchange field.", "The finest k-mesh has 1,728 points. The directions' energies are summed on it by tetrahedra, which have no smearing but converge more slowly with the k-mesh. The density, the spin and orbital moments and the elements' shares have a Gaussian smearing of 0.1 eV. The PAW data and the cutoff, of 561 eV, are the defaults of the DFT code."]}, "run_times": {"this_property": ["r²SCAN single point (10 atoms, 6×6×6 k-mesh, spin-polarised): 32 s on 4 vCPUs (Intel Xeon).", "NumPy and SciPy, dipolar sum over the spin density: 7 s on 4 vCPUs (Intel Xeon).", "r²SCAN single point with force-theorem magnetic anisotropy, continued from the converged state (10 atoms, 6×6×6 k-mesh, 12×12×12 k-mesh for the non-self-consistent bands, spin-polarised): 6.9 min on 4 vCPUs (Intel Xeon).", "Together these used 30 vCPU-minutes."]}}